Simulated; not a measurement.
{"formula": "CsBS3O11", "space_group": "P2_1/c", "property": "refractive index and optical absorption", "method": {"name": "r²SCAN by independent particles, moved to HSE06's gap, without excitons, local fields, phonons or spin–orbit coupling", "program": "dft", "known_error": "In our tests on 54 crystals with direct gaps over 1.2 eV, it missed the refractive index measured below the gap by 3% on average, while Abbe numbers were about a quarter too high, and absorption near the edge was often only half the measured."}, "notes": ["The onsets share the error of HSE06's gap. In our tests on 19 crystals other than halides to which it gave over 6 eV, HSE06 missed the measured gap, mostly an edge of absorption, by 0.65 eV on average, and was usually too narrow.", "The remaining notes are on the crystal's structure and ground state.", "The gap in r²SCAN is typically 20 to 30% too narrow, by our tests."], "structure": {"cell": {"a": 10.475, "b": 11.622, "c": 8.333, "beta": 103.55}, "sites": [["Cs", "4e", 0.2426, 0.132, 0.0592], ["B", "4e", 0.324, 0.7224, 0.9372], ["S", "4e", 0.0751, 0.6539, 0.8037], ["S", "4e", 0.2415, 0.5228, 0.0572], ["S", "4e", 0.4541, 0.6624, 0.7053], ["O", "4e", 0.0424, 0.2177, 0.7064], ["O", "4e", 0.0791, 0.57, 0.6802], ["O", "4e", 0.1019, 0.5921, 0.9827], ["O", "4e", 0.1915, 0.736, 0.8269], ["O", "4e", 0.2411, 0.08, 0.4644], ["O", "4e", 0.2464, 0.5173, 0.2284], ["O", "4e", 0.3406, 0.608, 0.0183], ["O", "4e", 0.3357, 0.6848, 0.5571], ["O", "4e", 0.424, 0.7387, 0.8447], ["O", "4e", 0.4277, 0.2083, 0.8265], ["O", "4e", 0.4479, 0.5434, 0.7446]], "relaxed_in": "r²SCAN", "starting_structure": "a calculated one from the Materials Project"}, "values": {"refractive_index_at_long_wavelengths": 1.54, "electronic_permittivity": 2.37, "refractive_index_at_589_nm": 1.55, "birefringence_at_long_wavelengths": 0.009, "birefringence_at_589_nm": 0.009, "abbe_number": 82, "onset_of_direct_absorption_at_1_per_μm_eV": 8.53, "onset_above_band_gap_eV": 0.59, "onset_of_direct_absorption_at_10_per_μm_eV": 9.15, "direct_absorption_at_589_nm_per_μm": 0, "efficiency_of_an_ideal_solar_cell_0.5_μm_thick_by_direct_absorption_percent": 0.0}, "ground_state": {"method": "r²SCAN", "program": "dft", "energy_above_hull_meV_per_atom": 0, "magnetic_order": "none"}, "notes_on_the_results": {"notes": ["Every transition is moved up by 1.24 eV, which makes the least direct gap 7.95 eV, as in HSE06. That is also its band gap, to within 0.02 eV.", "The transition across r²SCAN's least direct gap, at Γ, is forbidden or nearly so: its Kane energy 2|p|²/m is under 0.01 eV. The first transition at that point whose mean Kane energy is 1 eV or more lies 1.47 eV higher.", "Direct absorption that is under 1 per μm, but can still matter in a thick piece, begins at the least direct gap of 7.95 eV.", "Some polarisation reaches 1 per μm at 8.46 eV, and at 8.63 eV all of them do, a spread of 0.17 eV. The first polarisation lies along b and the last at 31° from c, 90° apart.", "Up to 15 eV, the mean ε₂, smoothed by 0.1 eV, has a peak of 3.1 at 11.5 eV."]}, "run_times": {"this_property": ["HSE06 single point with band energies (64 atoms, 6 k-points, bands at 6 k-points): 45 s on 32 vCPUs (Intel Xeon).", "r²SCAN single point with independent-particle optics (64 atoms, 20 k-points, 424 bands, k·p interpolation between the k-points): 38 s on 16 vCPUs (AMD EPYC).", "r²SCAN single point with independent-particle optics (64 atoms, 20 k-points, 1 k-point for the optics, 150 empty bands): 85 s on 16 vCPUs (Intel Xeon).", "Together these used 57 vCPU-minutes."]}}